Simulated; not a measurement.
{"formula": "Ca2Rh2Zn15", "space_group": "R-3m", "property": "electric field gradients and quadrupole couplings", "method": {"name": "r²SCAN", "program": "dft", "known_error": "In our tests on 74 crystals, 83 quadrupole couplings of various elements lay typically 10% from the measured ones, and within 25% four times in five, though small ones can be far off."}, "notes": ["The gradients are for atoms at rest. Vzz is the tensor's principal value of largest size. A coupling is the size of eQVzz/h, for the isotope's tabulated quadrupole moment Q (Stone, IAEA, INDC(NDS)-0833, 2021). A site's number counts its element's sites in the structure's order."], "caution": "Some of these results are doubtful; see the notes after them.", "structure": {"cell": {"a": 8.938, "c": 12.87}, "sites": [["Ca", "6c", 0, 0, 0.3367], ["Rh", "6c", 0, 0, 0.1069], ["Zn", "9d", 0.5, 0, 0.5], ["Zn", "18f", 0.2828, 0, 0], ["Zn", "18h", 0.1651, 0.8349, 0.1822]], "relaxed_in": "r²SCAN", "starting_structure": "a calculated one from the Alexandria database"}, "values": {"sites": {"Ca": {"Vzz_1e21_V_per_m2": -0.86, "asymmetry": 0.0, "isotope": "43Ca", "quadrupole_coupling_size_MHz": 0.853, "highest_NQR_line_MHz": 0.183}, "Rh": {"Vzz_1e21_V_per_m2": null}, "Zn1": {"Vzz_1e21_V_per_m2": -3.88, "asymmetry": 0.67, "Vzz_axis": "towards a neighbouring Rh", "isotope": "67Zn", "quadrupole_coupling_size_MHz": 11.4, "highest_NQR_line_MHz": 3.2}, "Zn2": {"Vzz_1e21_V_per_m2": -1.69, "asymmetry": 0.34, "Vzz_axis": "at 20° to its shortest bond (to Zn)", "isotope": "67Zn", "quadrupole_coupling_size_MHz": 4.99, "highest_NQR_line_MHz": 1.46}, "Zn3": {"Vzz_1e21_V_per_m2": 2.53, "asymmetry": 0.48, "Vzz_axis": "at 85° to its shortest bond (to Zn)", "isotope": "67Zn", "quadrupole_coupling_size_MHz": 7.48, "highest_NQR_line_MHz": 2.15}}}, "ground_state": {"method": "r²SCAN", "program": "dft", "energy_above_hull_meV_per_atom": 41, "magnetic_order": "none"}, "notes_on_the_results": {"notes": ["In 10²¹ V/m², Vzz comes out as −0.12 (asymmetry 0.00) at Rh. That isn't given as a value, since it changes much with the k-points.", "At Ca, a coarser mesh of k-points may change the gradient by up to a quarter, or by 0.04 × 10²¹ V/m² where it is small."]}, "run_times": {"this_property": ["r²SCAN single point with electric field gradients, 2 runs (19 atoms): 12 s (400 k-points) and 29 s (686 k-points) on 16 vCPUs (AMD EPYC)."]}}